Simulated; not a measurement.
{"formula": "NaAg2Np3S8", "space_group": "R3m", "property": "band gap", "method": {"name": "HSE06, without phonons or spin–orbit coupling", "program": "dft", "known_error": "We have no test on such magnets, and in our tests on four magnetic dioxides of actinides HSE06 missed the measured gap by 0.3 eV on average."}, "notes": ["Whether the gap is direct is judged in the zone of the magnetic cell, which is twice as large as the crystal's primitive cell and folds its bands.", "HSE06 with spin–orbit coupling isn't set up here for magnets.", "Spin–orbit coupling, which is left out, splits a partly filled f shell, and may change this gap markedly.", "The remaining notes are on the crystal's structure and ground state.", "A partly filled 5f shell has several states in r²SCAN, and a calculation can end in one that is up to 0.1 eV per atom above the lowest, with another gap and another ranking of the magnetic orders.", "The ground state's moments on neptunium are the spins alone, without the orbital moments that spin–orbit coupling brings. The real moments on neptunium, and their order, may be quite different, or they may vanish.", "r²SCAN+rVV10 can give a metal moments that are too large, or that the real one lacks, and can choose the wrong order."], "caution": "The crystal's structure or ground state is in some doubt; see the notes after the results.", "structure": {"cell": {"a": 8.17, "c": 17.919}, "sites": [["Na", "3a", 0, 0, 0], ["Ag", "3a", 0, 0, 0.2173], ["Ag", "3a", 0, 0, 0.5986], ["Np", "9b", 0.1673, 0.8327, 0.4373], ["S", "3a", 0, 0, 0.3601], ["S", "3a", 0, 0, 0.8481], ["S", "9b", 0.1492, 0.8508, 0.6899], ["S", "9b", 0.174, 0.826, 0.1805]], "relaxed_in": "r²SCAN+rVV10", "starting_structure": "a calculated one from the Alexandria database"}, "values": {"band_gap_eV": 0.06, "gap_type": "indirect", "least_direct_gap_eV": 0.12, "band_gap_with_spin_orbit_eV": null}, "ground_state": {"method": "r²SCAN+rVV10", "program": "dft", "energy_above_hull_meV_per_atom": 92, "band_gap_eV": 0.0, "band_gap_with_spin_orbit_eV": 0.0, "magnetic_order": "antiferromagnetic", "kind_of_order_is_decided_in_this_method": false}, "notes_on_the_results": {"notes": ["The remaining notes are on the crystal's structure and ground state.", "The magnetic order is undecided, since the lowest states are too close to rank with confidence.", "In its magnetic order, a distortion strains the crystal by up to 2.1% and shifts atoms by up to 0.07 Å, which is averaged out in the structure that is given.", "The ground state's Fermi level lies about 0.3 eV below a gap of about 0.4 eV, with 2 holes between them for every 28 atoms. r²SCAN puts the filled 5f levels of neptunium too high and the empty ones too low, which can close a gap."]}, "run_times": {"this_property": ["HSE06 single point with band energies, 3 runs (28 atoms, 18 k-points, spin-polarised): from 35 min (bands at 9 k-points) to 76 min (bands at 5 k-points) on 32 vCPUs (Intel Xeon), summing to 3.0 h.", "PBEsol+U single point, 2 runs (28 atoms, 4 k-points, spin-polarised): 44 s to 5.9 min each on 4 vCPUs (Intel Xeon).", "PBEsol+U search for the lowest filling of the orbitals (28 atoms, 4 k-points, spin-polarised, light settings): 11 min on 4 vCPUs (Intel Xeon).", "Together these used 96 vCPU-hours."]}}